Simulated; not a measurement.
{"formula": "TiAgZn4", "space_group": "P6/mmm", "property": "relaxed structure and formation energy", "method": {"name": "r²SCAN", "program": "dft", "known_error": "On alloys and other crystals with few anions or none in our tests, it missed measured formation enthalpies by 0.05 eV per atom and volumes by 1.5% on average. Its competing phases and elements may have used any of our builds. Put on one zero, their energies agreed within 0.13 meV per atom in nine of ten, but about one magnetic run in fifty ended in another state."}, "notes": ["A learned potential took the relaxation's first steps, and DFT finished it. No distortion of lower symmetry was looked for, except any that an order of spins or orbitals brings, so the crystal may be unstable against one.", "The hull is built from a list of measured and predicted phases of these elements, in the same method. Most of those were relaxed by a learned potential and then loosely by DFT, which in a few left the potential's cell as it was.", "In our tests the cohesive energies of 22 transition metals missed by 0.4 eV per atom on average, and a compound carries its elements' errors in proportion.", "The states at the Fermi level are averaged over about 0.1 eV.", "The formation energy is relative to ω-Ti (lower in r²SCAN than its usual form), fcc Ag and hcp Zn.", "Our list of phases has no other structure of this formula, so none was compared."], "caution": "Some of these results are doubtful; see the notes after them.", "values": {"formation_energy_eV_per_atom": -0.125, "energy_above_hull_meV_per_atom": 44, "cohesive_energy_eV_per_atom": 2.37, "band_gap_eV": 0.0, "states_at_fermi_level_per_eV_per_atom": 0.47, "unenhanced_sommerfeld_coefficient_mJ_per_K2_per_mol_of_atoms": 1.1, "density_g_per_cm3": 7.63, "volume_Å3_per_atom": 15.13, "magnetic_order": "ferromagnetic", "kind_of_order_is_decided_in_this_method": false, "net_moment_μB_per_formula_unit": 0.4, "dimensions_of_bonding": 3, "is_polar": false, "nearest_neighbours_Å": {"Zn–Zn": 2.45, "Ti–Zn": 2.82, "Ag–Zn": 2.89}, "neighbours": {"Ti": "12 Zn at 2.82 Å and 2 Ag at 2.90 Å", "Ag": "12 Zn at 2.89 Å and 2 Ti at 2.90 Å", "Zn": "5 Zn (3 at 2.45, 1 at 2.76 and 1 at 3.04 Å), 3 Ti at 2.82 Å and 3 Ag at 2.89 Å"}, "lowest_mixture_of_other_formulas": [{"formula": "AgZn2", "space_group": "Fd-3m", "share_of_atoms": 0.5, "formation_energy_eV_per_atom": -0.048, "structure_is_by_analogy": true}, {"formula": "TiZn2", "space_group": "P6_3/mmc", "share_of_atoms": 0.5, "formation_energy_eV_per_atom": -0.29, "structure_is_from": "the Materials Project"}], "energy_above_that_mixture_meV_per_atom": 44}, "structure": {"cell": {"a": 4.25, "c": 5.802}, "sites": [["Ti", "1a", 0, 0, 0], ["Ag", "1b", 0, 0, 0.5], ["Zn", "4h", "1/3", "2/3", 0.2381]], "relaxed_in": "r²SCAN", "before_relaxation": {"source": "a calculated one from the Alexandria database", "space_group": "P6/mmm", "cell": {"a": 4.301, "c": 5.863}, "sites": [["Ti", "1a", 0, 0, 0], ["Ag", "1b", 0, 0, 0.5], ["Zn", "4h", "1/3", "2/3", 0.2383]]}}, "notes_on_the_results": {"notes": ["Another state ties with parallel spins, which are shown by convention.", "The magnetic order is undecided, since the lowest states are too close to rank with confidence. DFT often gives a metal weak moments that the real one lacks, so this one's may not be real."]}, "run_times": {"relaxation_and_ground_state": ["The learned potential PET-MAD, first guess at the structure, which DFT may not use (6 atoms): 12 s on 4 vCPUs (AMD EPYC).", "r²SCAN single point, 10 runs: from 7 s (6 atoms, 108 k-points, spin-polarised) to 94 s (12 atoms, 192 k-points, spin-polarised, light settings) on 4 vCPUs (AMD EPYC), summing to 3.9 min.", "r²SCAN single point, 2 runs (spin-polarised): 23 s (24 atoms, 96 k-points, light settings) and 34 s (12 atoms, 864 k-points) on 16 vCPUs (AMD EPYC).", "r²SCAN relaxation, 2 runs (6 atoms, 567 k-points, spin-polarised, 6 steps): 10 to 13 s each on 16 vCPUs (AMD EPYC).", "r²SCAN single point with band energies (6 atoms, 12×12×12 k-mesh, bands at 218 k-points, spin-polarised): 12 s on 16 vCPUs (AMD EPYC).", "Together these used 41 vCPU-minutes."]}}